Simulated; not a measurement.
{"formula": "CaAl2Te4", "space_group": "P4/nbm", "property": "Bader charges", "method": {"name": "r²SCAN+rVV10, with Bader's analysis of the density", "program": "our DFT code", "known_error": "In our tests on over 100 crystals, our DFT code's and VASP's mean charges of an element differed by 0.01 e in the median, and by about 0.3 e at most, in perchlorates, where our DFT code's match a calculation with all the electrons."}, "notes": ["A Bader charge is not an oxidation state: in a salt it's usually smaller, and in an alloy it also counts how the atoms share the space.", "Our own script averages the atoms' charges, and gives any maximum of the density on a bond between two like atoms of a non-metal or metalloid to those atoms.", "The values leave out spin–orbit coupling.", "The remaining notes are on the crystal's structure and ground state.", "The gap in r²SCAN+rVV10 is typically 20 to 30% too narrow, by our tests.", "With spin–orbit coupling a gap in r²SCAN+rVV10 is usually too narrow, so it needn't be nearer the real one than the gap without."], "structure": {"origin_choice": 2, "cell": {"a": 8.08, "c": 6.703}, "sites": [["Ca", "2a", 0.25, 0.25, 0], ["Al", "2c", 0.75, 0.25, 0], ["Al", "2d", 0.75, 0.25, 0.5], ["Te", "8m", 0.0725, 0.9275, 0.2474]], "relaxed_in": "r²SCAN+rVV10", "starting_structure": "a calculated one, made by putting other elements into a structure from the Materials Project or the Crystallography Open Database and relaxing it with the learned potential PET-OMat"}, "values": {"mean_charges_e": {"Ca": 1.52, "Al": 1.99, "Te": -1.38}, "mean_basin_volumes_Å3": {"Ca": 16.1, "Al": 7.9, "Te": 46.1}}, "ground_state": {"method": "r²SCAN+rVV10", "program": "our DFT code", "energy_above_hull_meV_per_atom": 7, "magnetic_order": "none"}, "run_times": {"this_property": ["Our DFT code, r²SCAN+rVV10 single point with Bader charges (14 atoms, 96 k-points): 37 s on 4 vCPUs (AMD EPYC)."]}}